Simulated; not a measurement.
{"formula": "Li2SrGeS4", "space_group": "I-42m", "property": "point defect", "of": {"defect": "interstitial H"}, "method": {"name": "HSE06 supercell at one k-point, with the atoms held where r²SCAN left them after a search in PBEsol, and corrected for its size", "program": "VASP 6.6.1, with our DFT code for the band gap and the permittivities, and pydefect 0.10.1 for the correction", "known_error": "Hydrogen's levels were 0.09 eV from measured ones on average in eight semiconductors, though in wide gaps it came out deep where a shallow state is also seen."}, "notes": ["Charges from +1 to −1 were calculated, in a supercell of 48 atoms whose images lie 10.2 Å apart. There, at one mean-value k-point, away from Γ, VASP relaxed ten defect structures with PBEsol, and then, with r²SCAN, the best at each charge that the defect held. A relaxation stops, often at its first step in the second functional, once it is predicted to gain under 4 meV more in the first or 8 meV in the second, and that gain is counted. One that runs out of steps may have up to 50 meV left. The size correction (after Kumagai and Oba) uses a static permittivity of 8.7 to 9.9 by axis.", "Only its likeliest places were calculated, so a lower one may have been missed. Only the nearest neighbours are listed, so longer bonds may be left out.", "The remaining notes are on the crystal's structure and ground state.", "The gap in r²SCAN is typically 20 to 30% too narrow, by our tests."], "caution": "Some of these results are doubtful; see the notes after them.", "values": {"host_band_gap_eV": 3.25, "stable_charges": [1, -1], "transition_levels": [{"charges": "+1/-1", "above_valence_band_eV": 2.2, "below_conduction_band_eV": 1.04}]}, "structure": {"cell": {"a": 6.56, "c": 7.822}, "sites": [["Li", "4d", 0, 0.5, 0.25], ["Sr", "2a", 0, 0, 0], ["Ge", "2b", 0, 0, 0.5], ["S", "8i", 0.1959, 0.1959, 0.3379]], "relaxed_in": "r²SCAN", "starting_structure": "a measured one from the Crystallography Open Database"}, "ground_state": {"method": "r²SCAN", "program": "our DFT code", "energy_above_hull_meV_per_atom": 0, "magnetic_order": "none"}, "notes_on_the_results": {"notes": ["VASP then ran HSE06 on four of the defect's structures and on the perfect cell, with the atoms held. Those are the states that were stable in r²SCAN or might become so, and the hybrid hasn't tested any other charge. The valence-band top is the perfect cell's highest level, moved by r²SCAN's step from its k-point to the true top, and the gap of 3.2 eV is HSE06's by our DFT code.", "As the Fermi level rises through the gap, the defect's charge goes from +1 to −1. (+1/−1) lies 2.20 eV above the valence-band top and 1.04 eV below the conduction-band bottom. It takes more than one electron at once (negative U), and there the charge 0 lies 0.68 eV higher.", "Counting from the valence-band top, the study from r²SCAN's energies, in the same gap, has (+1/−1) at 2.15 eV.", "At a charge of +1, it has 1 S at 1.33 Å. At a charge of −1, it has 2 Li at 1.74 Å and 1 Sr at 2.33 Å.", "HSE06 often makes so wide a gap too narrow, by a few tenths of an eV or, in the widest, by over 2 eV, so levels may lie further from one edge or both than is given, and one just inside the true gap may be missed."]}, "run_times": {"this_property": ["Our DFT code, r²SCAN single point (8 atoms, 75 k-points): 6 s on 4 vCPUs (Intel Xeon).", "Our DFT code, HSE06 single point with band energies (8 atoms, 75 k-points, bands at 3 k-points): 24 s on 16 vCPUs (AMD EPYC).", "Our DFT code, r²SCAN single point with band energies (8 atoms, 5×5×5 k-mesh, bands at 4 k-points): 5 s on 4 vCPUs (Intel Xeon).", "Our DFT code, r²SCAN DFPT Γ-point phonons, permittivity and Born charges with their ground state (8 atoms, 5×5×5 k-mesh, further k-points of its own for the field's response): 18 s on 16 vCPUs (AMD EPYC).", "pydefect, finite-size charge corrections, 16 runs: 1 to 3 s each on 4 vCPUs (AMD EPYC), summing to 33 s.", "Its runs, timed or not, include those on the perfect crystal, and the semilocal search for the defect's structures."]}}